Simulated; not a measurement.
{"formula": "V4Rh5As5", "space_group": "I-4", "property": "Bader charges", "method": {"name": "r²SCAN, with Bader's analysis of the density", "program": "our DFT code", "known_error": "In our tests on over 100 crystals, our DFT code's and VASP's mean charges of an element differed by 0.01 e in the median, and by about 0.3 e at most, in perchlorates, where our DFT code's match a calculation with all the electrons."}, "notes": ["Sites are numbered by element in the order of the structure's list, and are given only where an element's atoms differ by 0.05 e or more.", "A Bader charge is not an oxidation state: in a salt it's usually smaller, and in an alloy it also counts how the atoms share the space.", "Our own script averages the atoms' charges, and gives any maximum of the density on a bond between two like atoms of a non-metal or metalloid to those atoms."], "values": {"mean_charges_e": {"V": 1.26, "Rh": -0.7, "As": -0.31}, "charges_of_unlike_sites_e": {"Rh1": -0.85, "Rh2": -0.66, "As1": -0.39, "As2": -0.29}, "mean_basin_volumes_Å3": {"V": 10.4, "Rh": 18.8, "As": 20.2}}, "structure": {"cell": {"a": 9.044, "c": 5.782}, "sites": [["V", "8g", 0.0992, 0.2004, 0.2532], ["Rh", "2a", 0, 0, 0], ["Rh", "8g", 0.107, 0.7125, 0.4814], ["As", "2c", 0, 0.5, 0.25], ["As", "8g", 0.091, 0.2112, 0.7567]], "relaxed_in": "r²SCAN", "starting_structure": "a calculated one from the Open Quantum Materials Database"}, "ground_state": {"method": "r²SCAN", "program": "our DFT code", "energy_above_hull_meV_per_atom": 79, "magnetic_order": "none"}, "notes_on_the_results": {"notes": ["The remaining notes are on the crystal's structure and ground state.", "At its size, the gap in r²SCAN is typically 20 to 40% too narrow, by our tests, and can be under half the real one."]}, "run_times": {"this_property": ["Our DFT code, r²SCAN single point with Bader charges (14 atoms, 160 k-points): 1.8 min on 4 vCPUs (Intel Xeon)."]}}